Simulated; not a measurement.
{"formula": "SrRu2Ge3", "space_group": "Cmcm", "property": "electric field gradients and quadrupole couplings", "method": {"name": "r²SCAN", "program": "dft", "known_error": "In our tests on 74 crystals, 83 quadrupole couplings of various elements lay typically 10% from the measured ones, and within 25% four times in five, though small ones can be far off."}, "notes": ["The gradients are for atoms at rest. Vzz is the tensor's principal value of largest size. A coupling is the size of eQVzz/h, for the isotope's tabulated quadrupole moment Q (Stone, IAEA, INDC(NDS)-0833, 2021). A site's number counts its element's sites in the structure's order."], "caution": "Some of these results are doubtful; see the notes after them.", "values": {"sites": {"Sr": {"Vzz_1e21_V_per_m2": 4.35, "asymmetry": 0.59, "isotope": "87Sr", "quadrupole_coupling_size_MHz": 32.1, "highest_NQR_line_MHz": 5.2}, "Ru": {"Vzz_1e21_V_per_m2": -5.0, "asymmetry": 0.75, "isotope": "101Ru", "quadrupole_coupling_size_MHz": 55.6, "highest_NQR_line_MHz": 15.3}, "Ge1": {"Vzz_1e21_V_per_m2": -8.21, "asymmetry": 0.93, "Vzz_axis": "along a", "isotope": "73Ge", "quadrupole_coupling_size_MHz": 38.9, "highest_NQR_line_MHz": 6.01}, "Ge2": {"Vzz_1e21_V_per_m2": -7.63, "asymmetry": 0.74, "Vzz_axis": "at 40° to its shortest bond (to Ru)", "isotope": "73Ge", "quadrupole_coupling_size_MHz": 36.1, "highest_NQR_line_MHz": 5.75}}}, "structure": {"cell": {"a": 10.184, "b": 7.596, "c": 5.727}, "sites": [["Sr", "4c", 0, 0.1578, 0.25], ["Ru", "8e", 0.3064, 0, 0], ["Ge", "4c", 0, 0.5698, 0.25], ["Ge", "8g", 0.1887, 0.7901, 0.25]], "relaxed_in": "r²SCAN", "starting_structure": "a calculated one from the Alexandria database"}, "ground_state": {"method": "r²SCAN", "program": "dft", "energy_above_hull_meV_per_atom": 108, "magnetic_order": "none"}, "notes_on_the_results": {"notes": ["By Löwdin's projections, Ge1's p orbital along the axis of Vzz holds 0.94 electrons, and the two across it 0.90 each on average; Ge2's p orbital along the axis of Vzz holds 0.96 electrons, and the two across it 0.90 each on average. These counts move charge from anions to cations, so they compare only between sites with like neighbours, and to about 0.03 electron. In our tests an imbalance of under 0.2 electron followed the gradient poorly.", "At Sr and Ru, a coarser mesh of k-points may change the gradient by up to a quarter, or by 0.04 × 10²¹ V/m² where it is small.", "Where the asymmetry is near 1, Vzz's sign and axis say little."]}, "run_times": {"this_property": ["r²SCAN single point with electric field gradients, 2 runs (12 atoms): 8 s (420 k-points) and 10 s (900 k-points) on 16 vCPUs (AMD EPYC).", "r²SCAN single point (12 atoms, 420 k-points): 25 s on 16 vCPUs (Intel Xeon).", "Together these used 11 vCPU-minutes."]}}